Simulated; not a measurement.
{"material": "amorphous Ge₈Sb₈Te₈₄", "nominal_atomic_percent": {"Ge": 8.0, "Sb": 8.0, "Te": 84.0}, "how_its_cells_were_made": "A learned potential (a NEP) cooled 6 melts of about 100 atoms (starting temperature 1200 K) at 0.7 to 2.1 K/ps, under 0.3 GPa, and another, PET-MAD, annealed them. VASP, in r²SCAN+rVV10 without spin, then relaxed each glass's atoms and volume at 0 K. The melts were cooled under a load, which was chosen to bring six trial glasses near their measured densities. So fast a quench leaves more disorder than a real glass has, and the composition may really crystallise or unmix.", "cell": "Number 6 of 6. One cell's values scatter about the glass's.", "atoms_in_the_cell": {"Ge": 8, "Sb": 8, "Te": 84}, "structure": {"method": "A learned potential's quench, last relaxed in r²SCAN+rVV10 by our DFT code.", "cubic_cell_side_angstrom": 15.317, "positions_angstrom": {"Ge": [[5.31, 6.04, 2.17], [7.54, 6.25, 13.78], [3.0, 9.37, 12.91], [11.33, 4.37, 5.08], [10.49, 14.59, 0.48], [9.02, 6.76, 7.34], [12.83, 7.26, 8.08], [8.97, 14.33, 3.97]], "Sb": [[8.13, 14.78, 12.96], [8.97, 8.67, 1.62], [1.71, 11.9, 0.08], [1.06, 4.2, 2.81], [6.15, 2.81, 11.31], [13.32, 11.44, 9.94], [0.98, 8.07, 10.29], [5.18, 13.97, 8.5]], "Te": [[12.9, 2.99, 13.13], [0.15, 9.3, 4.34], [3.9, 14.63, 5.28], [3.45, 7.41, 6.24], [10.78, 5.56, 10.95], [6.96, 14.42, 2.26], [10.44, 8.4, 9.55], [0.79, 6.15, 14.59], [5.91, 10.18, 3.0], [12.0, 8.89, 5.94], [14.72, 15.2, 8.5], [9.54, 1.31, 14.57], [8.49, 12.84, 0.6], [12.12, 9.55, 11.67], [1.71, 6.07, 8.04], [3.59, 5.55, 11.43], [8.51, 1.33, 10.8], [12.8, 9.65, 1.72], [0.51, 7.61, 2.0], [14.87, 6.22, 5.94], [6.85, 7.16, 11.46], [10.9, 10.69, 7.83], [9.39, 11.8, 4.41], [14.86, 4.35, 10.18], [5.51, 1.92, 8.58], [13.48, 1.57, 0.13], [12.65, 6.28, 3.86], [2.23, 12.54, 6.29], [14.72, 15.23, 11.42], [1.47, 14.57, 14.48], [2.76, 1.83, 8.65], [5.54, 0.53, 14.76], [1.63, 3.67, 11.89], [3.25, 8.34, 1.87], [11.12, 4.97, 7.59], [6.79, 11.56, 5.51], [10.83, 9.69, 15.08], [13.3, 3.88, 1.83], [7.03, 5.2, 6.31], [12.53, 13.42, 14.54], [2.27, 14.59, 9.64], [5.3, 2.2, 3.03], [3.46, 9.49, 10.37], [15.17, 12.28, 12.09], [9.39, 8.08, 4.99], [14.3, 13.51, 1.39], [3.11, 0.59, 1.07], [13.0, 2.33, 4.86], [12.06, 0.84, 11.47], [9.73, 5.94, 1.42], [6.97, 10.89, 10.33], [7.96, 13.33, 7.79], [0.75, 1.34, 3.02], [3.94, 4.44, 4.07], [11.05, 0.17, 2.87], [8.97, 3.46, 4.53], [2.8, 10.35, 3.86], [4.22, 11.21, 14.26], [2.05, 1.37, 5.63], [4.4, 11.29, 7.55], [8.51, 10.88, 12.62], [6.3, 4.02, 14.35], [10.23, 13.0, 12.04], [4.26, 0.7, 12.3], [7.41, 3.95, 1.82], [8.42, 0.29, 6.2], [3.74, 6.99, 13.86], [15.01, 9.77, 8.37], [1.88, 3.7, 0.19], [12.23, 13.4, 6.1], [2.85, 12.96, 2.43], [0.37, 9.44, 13.06], [7.96, 5.09, 10.07], [5.54, 13.2, 11.21], [6.39, 7.58, 4.22], [14.71, 3.44, 6.73], [5.48, 6.94, 8.05], [13.58, 6.59, 11.34], [14.77, 14.36, 5.6], [11.85, 15.31, 8.13], [10.1, 5.83, 13.89], [12.46, 12.09, 2.95], [13.32, 5.73, 15.04], [6.77, 8.34, 15.18]]}}, "density": {"method": "The volume that VASP's r²SCAN+rVV10 gave after the learned potential's quench.", "known_error": "It was about 4% under the measured density in 32 chalcogenide glasses and films.", "g_per_cm3": 5.67}, "thermal_conductivity": {"method": "Calculated by the harmonic theory of Allen and Feldman, in r²SCAN+rVV10 without spin, by our plane-wave PAW DFT code. That relaxed the cell's atoms again at its volume, to 0.003 eV/Å, and found its force constants by perturbation theory, at 300 eV and Γ. They were interpolated to 4×4×4 wavevectors. The long-ranged forces of the Born charges are left out in this cell, where the filled and empty levels at that k-point, which may be a defect's, lie within 0.5 eV, and the levels there are smeared by 0.05 eV. A mode's diffusivity sums its couplings to the others by the heat flux, and we gave that sum's delta function a Gaussian's standard deviation of 0.26 meV, which is four spacings of the lower half of the modes. The modes have Bose–Einstein statistics, and the structure is frozen at every temperature. Anharmonicity, the long free paths of sound waves, any electrons' heat and a film's interfaces are left out.", "known_error": "It usually reads low, and it failed its check on changes. For about 35 chalcogenide glasses and films at room temperature, it gave a median of about 0.75 of the measured value, and 0.6 to 1.15 for eight in ten. Most bulk selenides read about 0.7, as did Ge₂Sb₂Te₅, the best-measured film, while one laboratory's films and two Te-rich glasses mostly read high. It followed the changes among bulk Ge–Ga–Se glasses, but among like tellurides it did worse than assuming none. Other temperatures are unchecked, and many such glasses soften or crystallise below 600 K.", "cautions": ["Some of these results are doubtful; see the notes after them."], "at_300_k_w_per_m_k": 0.136, "along_x_y_and_z_at_300_k_w_per_m_k": [0.143, 0.114, 0.152], "by_temperature_w_per_m_k": {"100 K": 0.129, "150 K": 0.134, "200 K": 0.135, "250 K": 0.136, "300 K": 0.136, "400 K": 0.137, "500 K": 0.137, "600 K": 0.137}, "notes_on_the_results": {"cautions": ["In this cell, some interpolated modes away from Γ are imaginary, and are left out."]}}, "notes_on_the_results": {"remarks": ["1 of the 6 melts showed Bragg peaks at first, and ended amorphous only when cooled again, faster."]}, "run_times": ["r²SCAN+rVV10 relaxation, perturbation theory and Allen–Feldman sums in our DFT code (100 atoms): 3,996 s on 16 vCPUs (AMD EPYC)."]}